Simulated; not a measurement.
{"formula": "MgAu5", "space_group": "P-62m", "property": "Bader charges", "method": {"name": "r²SCAN, with Bader's analysis of the density", "program": "our DFT code", "known_error": "In our tests on over 100 crystals, our DFT code's and VASP's mean charges of an element differed by 0.01 e in the median, and by about 0.3 e at most, in perchlorates, where our DFT code's match a calculation with all the electrons."}, "notes": ["Sites are numbered by element in the order of the structure's list, and are given only where an element's atoms differ by 0.05 e or more.", "A Bader charge is not an oxidation state: in a salt it's usually smaller, and in an alloy it also counts how the atoms share the space.", "Our own script averages the atoms' charges, and gives any maximum of the density on a bond between two like atoms of a non-metal or metalloid to those atoms.", "Electrons between the atoms, as in an electride, count as an atom's unless the density has a maximum there.", "The values leave out spin–orbit coupling."], "caution": "The crystal's structure or ground state is in some doubt; see the notes after the results.", "values": {"mean_charges_e": {"Mg": 1.65, "Au": -0.33}, "charges_of_unlike_sites_e": {"Au1": -0.43, "Au2": -0.26}, "mean_basin_volumes_Å3": {"Mg": 5.6, "Au": 19.8}}, "structure": {"cell": {"a": 5.039, "c": 4.759}, "sites": [["Mg", "1a", 0, 0, 0], ["Au", "2c", "1/3", "2/3", 0], ["Au", "3g", 0.3285, 0, 0.5]], "relaxed_in": "r²SCAN", "starting_structure": "a calculated one from the Materials Project"}, "ground_state": {"method": "r²SCAN", "program": "our DFT code", "energy_above_hull_meV_per_atom": 20, "magnetic_order": "none"}, "notes_on_the_results": {"notes": ["The remaining notes are on the crystal's structure and ground state.", "Another structure of this formula, one from Alexandria in space group Cmmm, lies 16 meV per atom below the crystal."]}, "run_times": {"this_property": ["Our DFT code, r²SCAN single point with Bader charges (6 atoms, 1,100 k-points): 29 s on 4 vCPUs (Intel Xeon)."]}}